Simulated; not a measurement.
{"material": "amorphous SiO₂/largely crystalline HfO₂ with an oxide layer of 50% Mg and 50% Ti", "family": "dipole layers between amorphous silica and largely crystalline hafnia", "design": {"dopant": "Mg", "codopant": "Ti", "share": 50}, "added_cations_1e14_per_cm2": {"Mg": 3.63, "Ti": 3.63}, "method": "Learned potentials made this structure. NEP89 quenched the two films, and PET-MAD relaxed them, and then, with every mass set to 25 u, melted the middle of the stack at 5000 K, held it at 3200 K for 4.5 ps, cooled it to 1400 K in 9 ps and then to 100 K, and relaxed it. r²SCAN at 500 eV (PAW, Γ point, dipole correction) then relaxed it for up to 12 steps, towards 0.12 eV/Å. Atoms tagged 0 stayed where the potentials put them, and those tagged 2 moved as one body. The undoped stacks' and crystalline oxides' values were calculated beforehand in the DFT code, with the same PAW files. A threshold shift is the vacuum step of a blank, which is the same stack with a layer of HfO₂, less this stack's.", "check_against_measurements": "This method missed its check: for six elements, differences between mean shifts were 0.32 V off, where 0.25 was allowed and predicting no change gives 0.44. That supports a large change's direction, and not its size. The other quantities are unchecked. Measured with Ti alone, in other stacks: about +0.25 V for 1 nm of its oxide (Maeng et al., Applied Physics Letters 96, 082905, 2010).", "limits": "There is no silicon channel, gate metal or fixed charge, and the layer was put at the interface by hand. The potentials have no explicit long-range electrostatics. PET-MAD's energies favour large dipoles more than r²SCAN's do, so it probably exaggerates differences between layers. The slab's free faces can set its gap. The melt's height is fixed by an assumed volume for each oxide, which the added thickness mostly repeats.", "note": "This is one small glass. Its step scatters from glass to glass by 0.6 to 1.2 V, depending on the layer, so only the mean of many is a prediction. A state's shares are as the DFT code divides it among the atoms, and another division would give other shares.", "zero_of_the_shifts": "The blank only adds HfO₂ to HfO₂, which should shift nothing, yet its vacuum step lies 0.26 ± 0.05 V from that of the stack with no layer, for an unknown cause. So the zero of these shifts is unsure by about that much, and those from the blank were mostly more negative than the measured ones. This layer's mean shift is negative from the blank and positive from the stack with no layer, so the calculation doesn't show which way it moves a threshold.", "threshold_shift_of_all_cells_V": {"mean": -0.203, "standard_error": 0.084, "cells": 128, "mean_from_the_stack_with_no_layer": 0.062}, "r2SCAN": {"vacuum_step_hafnia_less_silica_eV": -0.472, "slab_gap_eV": 3.537, "highest_filled_state_shares": {"Si": 0.0, "O": 0.95, "Hf": 0.05, "Mg": 0.0, "Ti": 0.0}, "lowest_empty_state_shares": {"Si": 0.0, "O": 0.2, "Hf": 0.02, "Mg": 0.0, "Ti": 0.77}, "threshold_shift_V": -1.62, "largest_force_left_eV_per_angstrom": 0.118, "dopants": {"Mg": {"effective_coordination_number": 4.07, "oxygen_bond_angstrom": 2.019, "share_of_its_oxygens_on_Si": 0.64, "share_of_its_oxygens_on_Hf": 0.43}, "Ti": {"effective_coordination_number": 4.15, "oxygen_bond_angstrom": 1.848, "share_of_its_oxygens_on_Si": 0.25, "share_of_its_oxygens_on_Hf": 0.62}}, "Si_O_Si_bridges": 41, "oxygens_on_one_Si": 14, "O_O_bonds": 0}, "structure_from_the_learned_potentials": {"cell_angstrom": [10.5, 10.5, 29.0], "elements": "Si O Si Si Si O O O O Si O O Si O O O O O Si O O Si O O Si Si O Si O Si O O O O Si O O Si O Si O O O Si Si O Si Si Si O Si O O O Si O O O O O O O O Si O O O O O Si O O O Hf Hf Hf Hf Hf Hf O Hf O Hf O O O O O Hf Hf O O O O Hf O O O Hf O O O O O Hf O O O O Hf Hf Hf Hf O O O O O O O O Hf O Hf O O O Hf O O O O Hf O O O O Hf O Hf O O Hf O O O Mg O O O Mg O Ti Ti Ti Ti O O Mg O Mg O O O", "tags": "11110110001110111110001100100110001001000111100100111100011001000011011112122121111121212221122221111212121121221211221111211221112211222222122211111111111111111111", "positions_angstrom": [[6.151, 9.504, 11.454], [7.587, 10.075, 11.93], [7.056, 9.18, 15.959], [2.654, 7.881, 9.574], [8.864, 7.868, 6.623], [3.972, 6.576, 12.404], [1.898, 7.51, 10.972], [5.533, 2.681, 6.96], [7.373, 4.471, 6.32], [2.384, 2.802, 9.176], [3.736, 10.057, 14.697], [8.938, 4.024, 10.81], [5.307, 5.631, 12.059], [10.433, 10.126, 8.851], [5.265, 0.154, 10.765], [8.838, 0.857, 10.166], [6.486, 8.354, 10.297], [3.229, 1.589, 9.892], [7.835, 7.647, 9.682], [9.747, 3.645, 5.672], [7.304, 3.575, 8.765], [9.928, 2.061, 6.052], [0.202, 0.596, 17.861], [0.664, 10.124, 14.684], [4.35, 5.27, 9.08], [6.373, 3.944, 7.471], [3.284, 9.37, 9.661], [0.784, 9.171, 7.839], [3.167, 4.187, 8.961], [2.387, 6.563, 12.242], [1.828, 5.106, 11.872], [6.188, 0.344, 5.942], [8.029, 0.079, 7.787], [1.421, 7.861, 8.525], [1.446, 3.518, 11.85], [2.064, 2.247, 7.713], [4.922, 0.519, 8.294], [9.163, 4.179, 12.476], [10.311, 8.581, 6.702], [8.949, 4.845, 6.453], [3.718, 6.763, 9.16], [1.479, 7.343, 13.355], [5.419, 9.255, 12.87], [8.454, 4.6, 9.379], [4.12, 0.273, 9.654], [1.906, 10.106, 7.156], [2.13, 1.106, 6.579], [8.978, 10.053, 11.136], [5.07, 1.144, 6.794], [5.334, 5.141, 7.812], [5.115, 10.377, 14.047], [6.419, 10.434, 15.121], [0.059, 3.326, 12.634], [7.886, 6.06, 9.856], [7.746, 10.481, 6.181], [3.649, 1.097, 5.996], [9.071, 6.394, 5.948], [5.164, 5.158, 10.478], [8.863, 0.581, 14.203], [9.815, 1.931, 7.681], [0.899, 1.515, 5.581], [5.333, 1.449, 13.576], [9.45, 4.824, 8.01], [9.256, 0.728, 8.62], [8.181, 7.773, 8.108], [7.981, 8.925, 5.742], [5.093, 4.216, 12.852], [9.398, 5.772, 12.866], [8.751, 1.072, 5.464], [9.843, 9.866, 13.807], [6.62, 6.357, 12.507], [1.228, 3.1, 10.268], [1.892, 6.271, 19.866], [7.095, 9.081, 23.107], [5.226, 7.58, 18.28], [8.845, 6.497, 22.008], [5.343, 1.245, 22.005], [3.573, 4.836, 19.344], [5.343, 6.494, 22.009], [9.342, 6.547, 15.995], [7.051, 5.103, 19.413], [6.45, 9.092, 17.504], [7.466, 2.03, 14.803], [1.015, 5.033, 14.908], [1.842, 10.376, 23.476], [8.964, 5.901, 19.736], [0.098, 5.088, 21.528], [1.946, 3.665, 19.808], [0.094, 9.084, 23.108], [1.843, 6.495, 22.012], [0.09, 10.337, 21.523], [1.84, 0.901, 19.93], [1.243, 2.54, 16.331], [3.592, 10.332, 21.521], [0.094, 3.831, 23.109], [7.095, 2.358, 21.717], [1.841, 2.682, 23.533], [5.291, 6.248, 19.908], [8.689, 7.689, 17.554], [1.563, 7.606, 15.988], [8.089, 3.431, 13.462], [8.845, 7.932, 23.535], [8.81, 0.968, 19.826], [5.343, 10.374, 23.478], [6.97, 10.232, 19.398], [0.095, 7.614, 21.717], [3.602, 8.738, 17.786], [5.994, 2.637, 16.039], [8.842, 10.374, 23.482], [3.561, 10.126, 19.39], [8.845, 1.246, 22.007], [3.594, 9.081, 23.106], [10.496, 9.831, 19.395], [1.844, 7.935, 23.536], [5.277, 1.029, 19.848], [7.817, 3.592, 18.443], [7.096, 10.331, 21.522], [3.593, 7.607, 21.72], [1.853, 8.948, 19.533], [5.306, 8.952, 19.744], [3.736, 6.222, 17.859], [5.232, 2.253, 17.862], [0.093, 2.365, 21.714], [1.731, 2.162, 18.375], [8.563, 8.947, 19.297], [7.095, 7.608, 21.718], [8.841, 5.123, 23.479], [1.994, 7.437, 18.03], [7.006, 1.139, 17.975], [8.823, 2.136, 16.29], [5.344, 2.682, 23.532], [3.59, 5.08, 21.526], [0.302, 4.912, 19.381], [5.353, 3.801, 19.186], [7.091, 5.082, 21.524], [3.593, 2.358, 21.718], [5.342, 5.123, 23.482], [3.592, 3.83, 23.109], [8.845, 2.682, 23.535], [1.841, 1.247, 22.004], [3.545, 1.046, 17.917], [5.344, 7.933, 23.532], [7.094, 3.829, 23.107], [1.844, 5.124, 23.488], [8.631, 9.333, 16.363], [10.218, 10.034, 12.157], [10.434, 1.021, 15.898], [3.428, 3.761, 15.008], [1.19, 5.351, 17.596], [7.007, 6.517, 17.98], [7.826, 6.86, 13.938], [9.052, 8.438, 10.549], [8.743, 2.116, 18.176], [2.04, 4.122, 16.162], [4.121, 2.95, 13.598], [0.34, 6.65, 14.986], [6.776, 7.774, 15.296], [9.42, 8.266, 13.77], [10.235, 7.498, 12.098], [0.032, 8.013, 18.205], [2.221, 8.987, 14.755], [3.281, 3.536, 17.683], [2.657, 2.691, 12.524], [10.318, 3.088, 18.676]]}, "structure_after_r2SCAN": {"cell_angstrom": [10.5, 10.5, 29.0], "elements": "Si O Si Si Si O O O O Si O O Si O O O O O Si O O Si O O Si Si O Si O Si O O O O Si O O Si O Si O O O Si Si O Si Si Si O Si O O O Si O O O O O O O O Si O O O O O Si O O O Hf Hf Hf Hf Hf Hf O Hf O Hf O O O O O Hf Hf O O O O Hf O O O Hf O O O O O Hf O O O O Hf Hf Hf Hf O O O O O O O O Hf O Hf O O O Hf O O O O Hf O O O O Hf O Hf O O Hf O O O Mg O O O Mg O Ti Ti Ti Ti O O Mg O Mg O O O", "tags": "11110110001110111110001100100110001001000111100100111100011001000011011112122121111121212221122221111212121121221211221111211221112211222222122211111111111111111111", "positions_angstrom": [[6.145, 9.432, 11.405], [7.565, 10.035, 11.871], [6.955, 8.815, 15.896], [2.648, 7.868, 9.584], [8.864, 7.868, 6.623], [3.931, 6.343, 12.437], [1.93, 7.404, 10.971], [5.533, 2.681, 6.96], [7.373, 4.471, 6.32], [2.384, 2.802, 9.176], [3.684, 9.656, 14.64], [8.915, 3.925, 10.796], [5.29, 5.433, 12.066], [10.433, 10.126, 8.851], [5.258, 0.105, 10.758], [8.843, 0.841, 10.167], [6.48, 8.287, 10.251], [3.248, 1.595, 9.883], [7.848, 7.615, 9.67], [9.747, 3.645, 5.672], [7.304, 3.575, 8.765], [9.928, 2.061, 6.052], [0.135, 0.103, 17.755], [0.589, 9.739, 14.647], [4.35, 5.27, 9.08], [6.373, 3.944, 7.471], [3.251, 9.37, 9.67], [0.784, 9.171, 7.839], [3.167, 4.187, 8.961], [2.357, 6.374, 12.195], [1.768, 4.936, 11.793], [6.188, 0.344, 5.942], [8.029, 0.079, 7.787], [1.421, 7.861, 8.525], [1.387, 3.348, 11.805], [2.064, 2.247, 7.713], [4.922, 0.519, 8.294], [9.124, 3.947, 12.469], [10.311, 8.581, 6.702], [8.949, 4.845, 6.453], [3.718, 6.763, 9.16], [1.377, 7.061, 13.308], [5.402, 9.037, 12.77], [8.468, 4.564, 9.384], [4.115, 0.263, 9.654], [1.906, 10.106, 7.156], [2.13, 1.106, 6.579], [8.979, 10.011, 11.115], [5.07, 1.144, 6.794], [5.334, 5.141, 7.812], [5.043, 10.074, 14.005], [6.354, 10.097, 15.068], [0.009, 3.082, 12.572], [7.968, 6.036, 9.884], [7.746, 10.481, 6.181], [3.649, 1.097, 5.996], [9.071, 6.394, 5.948], [5.174, 5.1, 10.453], [8.832, 0.327, 14.19], [9.815, 1.931, 7.681], [0.899, 1.515, 5.581], [5.225, 1.151, 13.549], [9.45, 4.824, 8.01], [9.256, 0.728, 8.62], [8.181, 7.773, 8.108], [7.981, 8.925, 5.742], [5.056, 3.969, 12.755], [9.437, 5.514, 12.914], [8.751, 1.072, 5.464], [9.784, 9.618, 13.718], [6.625, 6.11, 12.516], [1.168, 3.012, 10.205], [1.834, 5.725, 19.756], [7.045, 8.502, 23.01], [5.173, 7.063, 18.156], [8.795, 5.918, 21.911], [5.293, 0.667, 21.908], [3.533, 4.319, 19.258], [5.293, 5.916, 21.912], [9.243, 6.171, 15.727], [7.011, 4.618, 19.325], [6.35, 8.662, 17.428], [7.442, 1.744, 14.787], [1.023, 4.545, 14.798], [1.792, 9.797, 23.379], [8.918, 5.376, 19.677], [0.048, 4.51, 21.432], [1.907, 3.132, 19.707], [0.044, 8.505, 23.011], [1.793, 5.917, 21.915], [0.041, 9.759, 21.427], [1.776, 0.35, 19.824], [1.234, 2.081, 16.238], [3.542, 9.754, 21.424], [0.044, 3.253, 23.013], [7.045, 1.78, 21.621], [1.792, 2.103, 23.436], [5.235, 5.726, 19.795], [8.622, 7.239, 17.379], [1.528, 7.108, 15.892], [8.052, 3.184, 13.438], [8.795, 7.354, 23.438], [8.778, 0.412, 19.74], [5.293, 9.795, 23.381], [6.911, 9.705, 19.303], [0.045, 7.035, 21.62], [3.538, 8.217, 17.672], [5.973, 2.254, 16.037], [8.792, 9.796, 23.385], [3.502, 9.582, 19.288], [8.795, 0.667, 21.91], [3.544, 8.503, 23.009], [10.434, 9.312, 19.281], [1.794, 7.357, 23.439], [5.22, 0.485, 19.747], [7.799, 3.073, 18.48], [7.046, 9.753, 21.425], [3.543, 7.029, 21.623], [1.786, 8.406, 19.419], [5.247, 8.405, 19.643], [3.678, 5.697, 17.755], [5.183, 1.744, 17.813], [0.044, 1.787, 21.618], [1.691, 1.638, 18.289], [8.498, 8.424, 19.154], [7.045, 7.03, 21.622], [8.791, 4.545, 23.382], [1.928, 6.915, 17.932], [6.974, 0.648, 17.902], [8.778, 1.796, 16.261], [5.294, 2.103, 23.435], [3.54, 4.502, 21.429], [0.24, 4.374, 19.306], [5.317, 3.288, 19.104], [7.042, 4.504, 21.427], [3.543, 1.78, 21.621], [5.292, 4.544, 23.385], [3.543, 3.251, 23.012], [8.796, 2.104, 23.438], [1.791, 0.669, 21.907], [3.495, 0.522, 17.832], [5.294, 7.354, 23.435], [7.044, 3.251, 23.01], [1.794, 4.546, 23.392], [8.537, 8.933, 16.271], [10.22, 9.985, 12.126], [10.363, 0.649, 15.828], [3.457, 3.418, 14.963], [1.112, 4.83, 17.49], [6.982, 6.031, 17.866], [7.842, 6.573, 13.957], [9.056, 8.404, 10.514], [8.701, 1.605, 18.133], [2.033, 3.663, 16.126], [4.083, 2.688, 13.492], [0.341, 6.14, 14.848], [6.656, 7.408, 15.243], [9.228, 8.098, 13.548], [10.14, 7.245, 12.047], [-0.038, 7.508, 18.053], [2.141, 8.611, 14.776], [3.251, 3.021, 17.604], [2.588, 2.495, 12.453], [10.289, 2.563, 18.6]]}, "run_times": ["melt and quench of 2 cells with the learned potential PET-MAD, 64 runs (164 atoms): 3,174 to 5,339 s each on 4 vCPUs (AMD EPYC, Intel Xeon).", "r²SCAN relaxation, 128 runs (164 atoms): 105 to 850 s each on 16 vCPUs (AMD EPYC, Intel Xeon).", "HSE06 single point, 4 runs (164 atoms): 424 to 1,184 s each on 16 vCPUs (AMD EPYC, Intel Xeon)."]}